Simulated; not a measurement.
{"formula": "Mn3Co2RuAs3", "space_group": "Amm2", "property": "magnetic moments under pressure", "method": {"name": "r²SCAN, from cells of slightly less and more volume with the shape and atoms relaxed, at 0 K", "program": "dft", "known_error": "In our tests of r²SCAN on three strongly magnetic metals, the net moment's fall with pressure was within 12% of the measured one in two of them, but three times too small in YFe₂, and in 29 crystals whose d ln m/d ln V was 1 or more, another meta-GGA found no magnetic order in half, and typically differed by a factor of two in the rest."}, "notes": ["r²SCAN can give V, Cr or Mn moments that are too large, or that the real metal lacks, and may then make it far too soft. In one test, on ten metals in which a third or more of the atoms were of those elements and had at least 1 μB, three bulk moduli were 24 to 43% below the measured ones, and the rest within 18%.", "The remaining notes are on the crystal's structure and ground state.", "r²SCAN puts the magnetic metals Cr, Fe and Co too low in energy beside many of their compounds, so one that has been made can seem unstable, most of all where that element is among its competing phases.", "r²SCAN can give a metal moments that are too large, or that the real one lacks, and can choose the wrong order.", "r²SCAN's large moments on Mn made several metals' volumes over 5% too large in our tests."], "structure": {"cell": {"a": 3.654, "b": 10.644, "c": 6.345}, "sites": [["Mn", "2a", 0, 0, 0], ["Mn", "4d", 0, 0.209, 0.3759], ["Co", "4e", 0.5, 0.1241, 0.7203], ["Ru", "2b", 0.5, 0, 0.3423], ["As", "2a", 0, 0, 0.6019], ["As", "4e", 0.5, 0.1704, 0.0845]], "relaxed_in": "r²SCAN", "starting_structure": "a calculated one, made by putting other elements into a structure from the Materials Project or the Crystallography Open Database and relaxing it with the learned potential PET-OMat"}, "values": {"log_moment_slope_with_log_volume": 1.19, "hydrostatic_bulk_modulus_GPa": 129}, "ground_state": {"method": "r²SCAN", "program": "dft", "energy_above_hull_meV_per_atom": 46, "magnetic_order": "ferromagnetic"}, "notes_on_the_results": {"notes": ["With 2% less and more volume (steps of 0.02 in ln V), and the shape and atoms relaxed, in the same magnetic order, the pressure changes by +2.76 and −2.39 GPa, which is a bulk modulus of 129 GPa. Each 1% of volume changes a by 0.18%, b by 0.49% and c by 0.33%.", "The integral of the spin density's size, which is 1.56 μB per atom, changes by −2.35% when squeezed and by +2.42% when stretched, so d ln m/d ln V is 1.19. The net moment changes by −0.301 and +0.315 μB per formula unit."]}, "run_times": {"this_property": ["r²SCAN relaxation in a fixed cell, 6 runs (9 atoms, 720 k-points, spin-polarised): from 47 s (3 steps) to 87 s (5 steps) on 16 vCPUs (AMD EPYC), summing to 5.9 min."]}}